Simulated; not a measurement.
{"formula": "MgGa2TeS6", "space_group": "C2/c", "property": "orbital make-up of the electronic states", "method": {"name": "r²SCAN, with Löwdin's projections of the states", "program": "our DFT code", "known_error": "In our tests on 61 crystals, our DFT code and VASP agreed within 0.05 eV on a centre and 1 point on a share nine times in ten, but another choice of orbitals often changes a share by 10 to 60% of itself, and typically moves a centre by 0.1 eV, or by 0.3 for an early metal's d and 0.7 for a metal's p."}, "notes": ["Our DFT code projects the states on free atoms' orbitals, made orthogonal by Löwdin's method, and our own script averages over energy, so counts and shares are approximate.", "A shell's centre is the mean energy of the middle 80% of its filled states, over all its element's atoms, and its marks are the means around their 10% and 90% points. Its count includes its share of the bonds, so a formally empty shell has one too.", "Energies are from the valence-band top, and states are counted down to −17 eV. A shell may have gaps between its marks, so its centre is a mean and needn't be a level. Weight in a distant band can pull a mark far out, and the centre too.", "The shares of the highest filled and the lowest empty state are means over any states that are degenerate with them. Those within 0.3 eV can differ, since a flatter band nearby can outweigh that state.", "The rest of the states lies in shells that aren't named, such as most elements' outer s, or in no orbital, as between the atoms. Most metals' empty p shells aren't projected on, so their neighbours' counts and shares take in part of that weight.", "These states are calculated without spin–orbit coupling, which would split Te 5p.", "The remaining notes are on the crystal's structure and ground state.", "The gap in r²SCAN is typically 20 to 30% too narrow, by our tests."], "structure": {"cell": {"a": 12.417, "b": 10.744, "c": 6.735, "beta": 104.37}, "sites": [["Mg", "4e", 0, 0.0982, 0.25], ["Ga", "8f", 0.196, 0.4077, 0.2444], ["Te", "4e", 0, 0.7362, 0.25], ["S", "8f", 0.1072, 0.0937, 0.6362], ["S", "8f", 0.1368, 0.2206, 0.1112], ["S", "8f", 0.1366, 0.4304, 0.534]], "relaxed_in": "r²SCAN", "starting_structure": "a calculated one from the Alexandria database"}, "values": {"filled_shells": {"Ga 4s": {"electrons_per_atom": 0.9, "centre_eV": -7.82, "lower_mark_eV": -13.2, "upper_mark_eV": -4.1}, "Ga 4p": {"electrons_per_atom": 1.7, "centre_eV": null, "lower_mark_eV": null, "upper_mark_eV": -1.8}, "Te 5s": {"electrons_per_atom": 1.9, "centre_eV": -11.52, "lower_mark_eV": -15.0, "upper_mark_eV": -4.1}, "Te 5p": {"electrons_per_atom": 3.0, "centre_eV": null, "lower_mark_eV": null, "upper_mark_eV": -2.2}, "S 3p": {"electrons_per_atom": 4.7, "centre_eV": -2.42, "lower_mark_eV": -5.5, "upper_mark_eV": -0.6}}, "shares_within_0.3_eV_of_the_valence_band_top_percent": {"S 3p": 92, "Te 5p": 2, "Ga 4p": 2, "Te 5s": 1, "the rest": 3}, "shares_within_0.3_eV_of_the_conduction_band_bottom_percent": {"Te 5p": 40, "S 3p": 34, "Ga 4p": 6, "Ga 4s": 5, "Te 5s": 2, "the rest": 13}, "shares_of_the_highest_filled_state_percent": {"S 3p": 94, "Te 5p": 1, "Ga 4p": 1, "Te 5s": 1, "the rest": 2}, "shares_of_the_lowest_empty_state_percent": {"Te 5p": 40, "S 3p": 31, "Ga 4s": 12, "Ga 4p": 2, "the rest": 15}}, "ground_state": {"method": "r²SCAN", "program": "our DFT code", "energy_above_hull_meV_per_atom": 72, "magnetic_order": "none"}, "notes_on_the_results": {"notes": ["Part of Ga 4p lies far down, among the s bands, which pull its lower mark down to −13.0 eV, and can pull its centre too, which comes out at −6.23 eV, so neither is given as a value.", "Part of Te 5p lies far down, among the s bands, which pull its lower mark down to −11.2 eV, and can pull its centre too, which comes out at −5.01 eV, so neither is given as a value."]}, "run_times": {"this_property": ["Our DFT code, r²SCAN single point with density of states (20 atoms, 36 k-points, 441-point k-mesh for the density of states): 35 s on 16 vCPUs (AMD EPYC)."]}}